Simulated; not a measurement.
{"formula": "LaCu", "space_group": "Cmcm", "property": "electric field gradients and quadrupole couplings", "method": {"name": "r²SCAN", "program": "dft", "known_error": "These runs use the DFT code's usual PAW data, as the ground state did."}, "notes": ["The gradients are for atoms at rest. Vzz is the tensor's principal value of largest size. A coupling is the size of eQVzz/h, for the isotope's tabulated quadrupole moment Q (Stone, IAEA, INDC(NDS)-0833, 2021)."], "caution": "Some of these results are doubtful; see the notes after them.", "values": {"sites": {"La": {"Vzz_1e21_V_per_m2": 7.09, "asymmetry": 0.54, "isotope": "139La", "quadrupole_coupling_size_MHz": 35.3, "highest_NQR_line_MHz": 7.34}, "Cu": {"Vzz_1e21_V_per_m2": -5.24, "asymmetry": 0.37, "Vzz_axis": "along c", "isotope": "63Cu", "quadrupole_coupling_size_MHz": 27.9, "highest_NQR_line_MHz": 14.2}}}, "structure": {"cell": {"a": 4.049, "b": 10.748, "c": 4.59}, "sites": [["La", "4c", 0, 0.1412, 0.25], ["Cu", "4c", 0, 0.4386, 0.25]], "relaxed_in": "r²SCAN", "starting_structure": "a calculated one from the Alexandria database"}, "ground_state": {"method": "r²SCAN", "program": "dft", "energy_above_hull_meV_per_atom": 14, "magnetic_order": "ferromagnetic", "kind_of_order_is_decided_in_this_method": false}, "notes_on_the_results": {"notes": ["By Löwdin's projections in the DFT code, Cu's d orbitals hold 9.69 electrons, and dxy + dx²−y² − (dxz + dyz)/2 − dz² is −0.01, with z along the axis of Vzz. These counts move charge from anions to cations, so they compare only between sites with like neighbours, and to about 0.03 electron. A positive imbalance makes Vzz more positive, but uneven p orbitals, which aren't counted, often outweigh it.", "At La, a coarser mesh of k-points may change the gradient by up to a quarter, or by 0.04 × 10²¹ V/m² where it is small.", "The remaining notes are on the crystal's structure and ground state.", "The crystal lies 14 meV per atom above another structure of this formula, one from the Materials Project in space group Pnma.", "The magnetic order is undecided, since the lowest states are too close to rank with confidence. DFT often gives a metal weak moments that the real one lacks, so this one's may not be real."]}, "run_times": {"this_property": ["r²SCAN single point with electric field gradients (4 atoms, 10,584 k-points, spin-polarised): 3.8 min on 16 vCPUs (Intel Xeon).", "r²SCAN single point with electric field gradients on a coarser k-mesh as a check (4 atoms, 3,900 k-points, spin-polarised): 3.3 min on 4 vCPUs (Intel Xeon).", "r²SCAN single point, 2 runs (4 atoms, 2,112 k-points, spin-polarised): 63 to 70 s each on 16 vCPUs.", "Together these used 1.8 vCPU-hours."]}}